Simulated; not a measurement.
{"formula": "FeTi2O2(PO4)2", "space_group": "P2_1/c", "property": "vacancy", "of": {"defect": "O vacancy", "site": ["O", "4e", 0.0583, 0.7495, 0.9068], "charge": 0}, "method": {"name": "r²SCAN+U (U = 2.5 eV on Fe and 1.4 eV on Ti) supercell, relaxed in a fixed cell", "program": "dft", "known_error": ""}, "notes": ["It is in a ferromagnetic supercell of 90 atoms that repeats every 10.4 Å.", "With a U, the energy of elemental O has a shift that is fitted to measured formation enthalpies.", "In the compound the chemical potential of O is at most its element's, and wherever it is lower, the vacancy costs less by as much.", "Only the neutral defect was calculated, though in a crystal with a gap a charged one may cost less.", "An element's sites are numbered in the order in which the structure lists them.", "The remaining notes are on the crystal's structure and ground state.", "In our tests on oxides, the gap in r²SCAN with a U missed measured ones by 0.5 eV on average, and was about as often too wide as too narrow.", "r²SCAN+U can choose the wrong magnetic order, or give one to a crystal that really has none."], "caution": "Some of these results are doubtful; see the notes after them.", "values": {"formation_energy_with_its_atom_put_in_its_element_eV": 4.89, "element_as": "O₂'s fitted energy", "change_of_net_moment_muB": 0.0}, "structure": {"cell": {"a": 7.379, "b": 7.393, "c": 7.354, "beta": 119.22}, "sites": [["Fe", "2a", 0, 0, 0], ["Ti", "4e", 0.2668, 0.2239, 0.7911], ["P", "4e", 0.2475, 0.623, 0.9981], ["O", "4e", 0.0583, 0.7495, 0.9068], ["O", "4e", 0.2277, 0.0036, 0.3226], ["O", "4e", 0.2348, 0.1629, 1.0031], ["O", "4e", 0.2562, 0.5106, 0.1769], ["O", "4e", 0.441, 0.7409, 0.0778]], "relaxed_in": "r²SCAN+U (U = 2.5 eV on Fe and 1.4 eV on Ti)", "starting_structure": "a calculated one from the Materials Project"}, "ground_state": {"method": "r²SCAN+U", "program": "dft", "energy_above_hull_meV_per_atom": 0, "magnetic_order": "ferromagnetic", "kind_of_order_is_decided_in_this_method": false}, "notes_on_the_results": {"notes": ["Of the sites that DFT relaxed, the cheapest is O1.", "Relaxing moves the nearest atom, P, by 0.20 Å inwards. The distances that shorten by 0.4 Å or more, to under 3.6 Å, are 1 Fe–P from 3.34 to 2.77 Å and 1 O–P from 3.89 to 3.48 Å.", "The crystal's gap in r²SCAN+U is 1.99 eV, and the vacancy leaves no level deep in it, and no free electrons or holes. Its filled levels lie in the valence band or near it, so any electrons that it frees lie that low, which doesn't rule out a deep donor.", "Taken as a simple anion's, the vacancy frees two electrons. A U can hold them on single atoms, so relaxations were started with them on chosen atoms, and with none chosen. In the lowest, no single atom with a U takes up much of them. Every start ended in that state. Other placements may be lower.", "A learned potential (PET-OMat) gave DFT its first guesses, and found no other low minimum by pushing the atoms around this vacancy. Also relaxed: O4, 0.13 eV higher (its largest move is P's 0.33 Å); O2, 0.16 eV higher (its largest move is P's 0.29 Å and its shortest new contact is Fe–P at 2.85 Å); O5, 0.17 eV higher (its largest move is P's 0.25 Å); O3, 0.25 eV higher.", "The remaining notes are on the crystal's structure and ground state.", "The magnetic order is undecided, since the lowest states are too close to rank with confidence."]}, "run_times": {"this_property": ["The learned potential PET-OMat, relaxations of a supercell with a vacancy (89 atoms, 5 defect positions): 2.3 min on 16 vCPUs (AMD EPYC).", "r²SCAN+U single point, 9 runs (spin-polarised): from 21 s (30 atoms, 24 k-points) to 4.7 min (89 atoms, 8 k-points) on 16 vCPUs (Intel Xeon), summing to 19 min.", "r²SCAN+U relaxation in a fixed cell, 16 runs (8 k-points, spin-polarised): from 2.5 min (89 atoms, 6 steps) to 12 min (89 atoms, 7 steps) on 16 vCPUs (Intel Xeon), summing to 85 min.", "Together these used 29 vCPU-hours.", "Its runs, timed or not, include those on the perfect crystal, but not any shared ones behind its element's energy."]}}